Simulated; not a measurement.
{"material": "Ag(001) on Al₂O₃(0001) (corundum structure)", "family": "metal films on oxides and halides", "design": {"metal": "Ag(001)", "substrate": "Al2O3(0001)"}, "interface": "Ag(001) on Al₂O₃(0001) (corundum structure)", "metal_structure": "fcc", "model": "A clean film on a clean face, at 0 K. It is strained to a common cell with at least six of its atoms to a layer, and never to a smaller one or a multiple of that, even where the two lattices match, so it usually meets the face at many different sites. The work of adhesion is the work to part them, or twice the metal's surface energy if that is less. The contact angle follows from it by the Young–Dupré equation.", "method": "r²SCAN+rVV10 with PAW at 450 eV, in the DFT code. The learned potential PET-MAD searched for the face's reconstruction and the film's placing, and DFT relaxed the lowest that it found, with the ceramic's lower half held and the film's outer layers rigid. There is no dipole correction. Each material's crystal and surface energy, and an insulator's band edges, were calculated once beforehand, and aren't among this design's timed runs.", "check_against_measurements": {"summary": "The work of adhesion was compared with published wetting, mostly read at second hand (Harding 1970, Ogino 1973, Li 1992, Gladkikh 2015, and others). Nearly all is of liquid drops, whose works were divided by 0.78, the median ratio of the liquids' measured tensions to the calculated surface energies. On 46 pairs, changes were 0.73 J/m² off, against 0.84 for predicting none, but changes of substrate alone were no better than predicting none, and Fe, Co and Ni on silica came out about 1 J/m² too low. So the least change is supported only for a change of metal. A single contact angle, fitted to all pairs, does better, at 0.60. Pairs that reacted in the laboratory were left out, though some are allowed here, such as Ti on MgO. The angle was not scored, and the height and the barrier are unchecked. Three pairs that were found later, on Y₂O₃ and BaTiO₃, were missed by 0.4 to 0.6 J/m², and leave those figures nearly as they are. Only 16 of the listed crystals were compared, so the rest are unchecked, as are films of Sb, Bi and compounds.", "properties": {"work of adhesion": {"bar": "missed, with an error in a change of 0.73 J/m² where at most 0.45 was allowed, and 73% of signs right where 80% were needed", "least_change_taken_as_resolved": "0.8 J/m²"}}, "failed": {"a work of adhesion's change between two substrates": "an error in a change of 0.68 J/m², against a bar of 0.45 and 0.60 for predicting no change"}}, "work_of_adhesion_J_per_m2": 0.96, "work_to_part_J_per_m2": 0.96, "work_to_part_before_sides_relax_J_per_m2": 1.22, "work_to_part_by_PET_MAD_J_per_m2": 0.57, "contact_angle_degrees": 105, "metal_surface_energy_J_per_m2": 1.29, "ceramic_surface_energy_mean_of_both_faces_J_per_m2": 2.13, "first_layer_above_highest_ceramic_atom_angstrom": 2.2, "first_layer_to_nearest_ceramic_atom": {"Ag–Al": {"least_angstrom": 2.54, "mean_angstrom": 2.87}, "Ag–O": {"least_angstrom": 2.52, "mean_angstrom": 2.79}}, "area_angstrom2": 97.8, "film_principal_strains": [0.0098, -0.0283], "angle_as_laid_between_film_shortest_in_plane_bond_and_face_shortest_repeat_degrees": 13.9, "k_mesh": [3, 2, 1], "electron_barrier_with_HSE06_edges_eV": 4.95, "ceramic_HSE06_gap_on_its_mesh_eV": 8.16, "barrier_range_over_the_middle_atoms_eV": 0.21, "barrier_definition": "The bulk's HSE06 conduction edge, lined up on the electrostatic potential at the slab's middle atoms, less the slab's r²SCAN+rVV10 Fermi level. The range is the span of those atoms' line-ups. That span is between single sites of a thin, relaxed slab, and isn't the mean's error. In 101 test designs the innermost atoms alone moved the mean by at most about 0.25 eV.", "bulk_HSE06_and_r2SCAN_edges_seconds_on_16_CPUs": 27, "structure_relaxed_by_PET_MAD": {"cell_angstrom": [[0.0, 8.231, 0.0], [-11.88, 4.115, 0.0], [0.0, 0.0, 26.586]], "elements": ["Al", "Al", "Al", "Al", "Al", "O", "O", "O", "O", "O", "O", "O", "O", "O", "O", "O", "O", "O", "O", "O", "Al", "Al", "Al", "Al", "Al", "Al", "Al", "Al", "Al", "Al", "O", "O", "O", "O", "O", "O", "O", "O", "O", "O", "O", "O", "O", "O", "O", "Al", "Al", "Al", "Al", "Al", "Al", "Al", "Al", "Al", "Al", "O", "O", "O", "O", "O", "O", "O", "O", "O", "O", "O", "O", "O", "O", "O", "Al", "Al", "Al", "Al", "Al", "Al", "Al", "Al", "Al", "Al", "O", "O", "O", "O", "O", "O", "O", "O", "O", "O", "O", "O", "O", "O", "O", "Al", "Al", "Al", "Al", "Al", "Ag", "Ag", "Ag", "Ag", "Ag", "Ag", "Ag", "Ag", "Ag", "Ag", "Ag", "Ag", "Ag", "Ag", "Ag", "Ag", "Ag", "Ag", "Ag", "Ag", "Ag", "Ag", "Ag", "Ag", "Ag", "Ag", "Ag", "Ag", "Ag", "Ag", "Ag", "Ag", "Ag", "Ag", "Ag", "Ag", "Ag", "Ag", "Ag", "Ag", "Ag", "Ag", "Ag", "Ag", "Ag", "Ag", "Ag", "Ag"], "positions_angstrom": [[-7.13, 6.857, 5.5], [-9.506, 10.972, 5.5], [-0.002, 2.741, 5.5], [-2.378, 6.857, 5.5], [-4.754, 2.741, 5.5], [-3.252, 5.422, 5.658], [-5.628, 9.538, 5.658], [-8.004, 5.422, 5.658], [-10.38, 9.538, 5.658], [-0.876, 1.307, 5.658], [-5.45, 6.817, 5.659], [-7.826, 10.933, 5.659], [-10.203, 6.817, 5.659], [-0.698, 6.817, 5.659], [-3.074, 2.702, 5.659], [-5.559, 4.216, 5.658], [-7.935, 8.332, 5.658], [-10.311, 4.216, 5.658], [-0.807, 4.216, 5.658], [-3.183, 8.332, 5.658], [-7.13, 4.114, 6.536], [-9.506, 8.229, 6.536], [-0.002, 8.229, 6.536], [-2.378, 4.114, 6.536], [-4.754, 8.229, 6.536], [-4.754, 5.486, 6.803], [-7.13, 9.601, 6.803], [-9.506, 5.486, 6.803], [-0.002, 5.486, 6.803], [-2.378, 1.37, 6.803], [-3.855, 4.111, 7.804], [-6.231, 8.226, 7.804], [-8.607, 4.111, 7.804], [-10.983, 8.226, 7.804], [-1.479, 8.226, 7.804], [-8.763, 6.952, 7.804], [-11.139, 11.067, 7.804], [-1.635, 2.836, 7.804], [-4.011, 6.952, 7.804], [-6.387, 2.836, 7.804], [-6.394, 5.396, 7.804], [-8.77, 9.512, 7.804], [-11.146, 5.396, 7.804], [-1.641, 5.396, 7.804], [-4.017, 9.512, 7.804], [-7.128, 6.859, 8.661], [-9.504, 10.974, 8.661], [0.0, 2.744, 8.661], [-2.376, 6.859, 8.661], [-4.752, 2.744, 8.661], [-7.127, 4.116, 9.15], [-9.506, 8.23, 9.144], [0.001, 0.001, 9.149], [-2.378, 4.115, 9.148], [-4.752, 8.231, 9.149], [-5.649, 6.849, 9.989], [-8.032, 10.974, 9.989], [-10.407, 6.851, 9.986], [-0.9, 6.856, 9.992], [-3.283, 2.742, 9.995], [-7.858, 8.137, 9.976], [-10.24, 4.025, 10.005], [-0.731, 4.021, 9.978], [-3.11, 8.14, 10.001], [-5.486, 4.023, 9.998], [-7.868, 5.583, 9.989], [-10.248, 9.705, 9.986], [-0.739, 1.467, 9.994], [-3.121, 5.585, 9.995], [-5.492, 9.704, 9.991], [-4.755, 5.489, 10.983], [-7.13, 9.598, 10.971], [-9.5, 5.498, 10.976], [-0.0, 5.479, 10.973], [-2.375, 1.377, 10.981], [-7.127, 6.864, 11.242], [-9.498, 10.969, 11.25], [-0.004, 2.75, 11.248], [-2.368, 6.861, 11.255], [-4.761, 2.742, 11.257], [-6.271, 5.547, 12.152], [-8.63, 9.65, 12.126], [-11.01, 5.559, 12.164], [-1.508, 5.532, 12.124], [-3.881, 1.432, 12.161], [-4.068, 4.154, 12.169], [-6.407, 8.273, 12.111], [-8.804, 4.154, 12.158], [-11.169, 8.272, 12.124], [-1.653, 8.27, 12.151], [-3.936, 6.765, 12.165], [-6.342, 2.656, 12.149], [-8.699, 6.769, 12.126], [-11.07, 10.876, 12.162], [-1.586, 2.658, 12.121], [-7.133, 4.122, 12.592], [-9.504, 8.229, 12.551], [0.019, 8.235, 12.567], [-2.388, 4.117, 12.544], [-4.753, 8.231, 12.574], [-15.098, 14.46, 14.735], [-13.116, 12.43, 14.902], [-11.107, 10.374, 14.728], [-20.945, 16.548, 14.73], [-19.017, 14.409, 14.722], [-17.04, 12.434, 15.114], [-15.12, 10.405, 14.757], [-13.13, 16.559, 14.959], [-11.095, 14.488, 14.745], [-21.044, 12.432, 15.102], [-19.022, 18.685, 14.758], [-17.054, 16.553, 14.756], [-15.1, 16.551, 16.905], [-13.096, 14.488, 16.906], [-11.103, 12.434, 16.863], [-21.015, 18.547, 16.924], [-19.03, 16.547, 16.828], [-17.058, 14.548, 16.931], [-15.044, 12.44, 16.991], [-13.098, 10.388, 16.914], [-11.148, 8.325, 16.978], [-21.015, 14.555, 16.914], [-19.042, 12.443, 17.015], [-17.063, 10.326, 16.943], [-15.076, 14.496, 19.048], [-13.096, 12.438, 19.048], [-11.116, 10.38, 19.048], [-21.016, 16.554, 19.048], [-19.036, 14.496, 19.048], [-17.056, 12.438, 19.048], [-15.076, 10.38, 19.048], [-13.096, 16.554, 19.048], [-11.116, 14.496, 19.048], [-21.016, 12.438, 19.048], [-19.036, 18.611, 19.048], [-17.056, 16.554, 19.048], [-15.076, 16.554, 21.086], [-13.096, 14.496, 21.086], [-11.116, 12.438, 21.086], [-21.016, 18.611, 21.086], [-19.036, 16.554, 21.086], [-17.056, 14.496, 21.086], [-15.076, 12.438, 21.086], [-13.096, 10.38, 21.086], [-11.116, 8.323, 21.086], [-21.016, 14.496, 21.086], [-19.036, 12.438, 21.086], [-17.056, 10.38, 21.086]]}, "structure_relaxed_by_DFT": {"cell_angstrom": [[0.0, 8.231, 0.0], [-11.88, 4.115, 0.0], [0.0, 0.0, 26.586]], "elements": ["Al", "Al", "Al", "Al", "Al", "O", "O", "O", "O", "O", "O", "O", "O", "O", "O", "O", "O", "O", "O", "O", "Al", "Al", "Al", "Al", "Al", "Al", "Al", "Al", "Al", "Al", "O", "O", "O", "O", "O", "O", "O", "O", "O", "O", "O", "O", "O", "O", "O", "Al", "Al", "Al", "Al", "Al", "Al", "Al", "Al", "Al", "Al", "O", "O", "O", "O", "O", "O", "O", "O", "O", "O", "O", "O", "O", "O", "O", "Al", "Al", "Al", "Al", "Al", "Al", "Al", "Al", "Al", "Al", "O", "O", "O", "O", "O", "O", "O", "O", "O", "O", "O", "O", "O", "O", "O", "Al", "Al", "Al", "Al", "Al", "Ag", "Ag", "Ag", "Ag", "Ag", "Ag", "Ag", "Ag", "Ag", "Ag", "Ag", "Ag", "Ag", "Ag", "Ag", "Ag", "Ag", "Ag", "Ag", "Ag", "Ag", "Ag", "Ag", "Ag", "Ag", "Ag", "Ag", "Ag", "Ag", "Ag", "Ag", "Ag", "Ag", "Ag", "Ag", "Ag", "Ag", "Ag", "Ag", "Ag", "Ag", "Ag", "Ag", "Ag", "Ag", "Ag", "Ag", "Ag"], "positions_angstrom": [[-7.13, 6.857, 5.5], [-9.506, 10.972, 5.5], [-0.002, 2.741, 5.5], [-2.378, 6.857, 5.5], [-4.754, 2.741, 5.5], [-3.252, 5.422, 5.658], [-5.628, 9.538, 5.658], [-8.004, 5.422, 5.658], [-10.38, 9.538, 5.658], [-0.876, 1.307, 5.658], [-5.45, 6.817, 5.659], [-7.826, 10.933, 5.659], [-10.203, 6.817, 5.659], [-0.698, 6.817, 5.659], [-3.074, 2.702, 5.659], [-5.559, 4.216, 5.658], [-7.935, 8.332, 5.658], [-10.311, 4.216, 5.658], [-0.807, 4.216, 5.658], [-3.183, 8.332, 5.658], [-7.13, 4.114, 6.536], [-9.506, 8.229, 6.536], [-0.002, 8.229, 6.536], [-2.378, 4.114, 6.536], [-4.754, 8.229, 6.536], [-4.754, 5.486, 6.803], [-7.13, 9.601, 6.803], [-9.506, 5.486, 6.803], [-0.002, 5.486, 6.803], [-2.378, 1.37, 6.803], [-3.855, 4.111, 7.804], [-6.231, 8.226, 7.804], [-8.607, 4.111, 7.804], [-10.983, 8.226, 7.804], [-1.479, 8.226, 7.804], [-8.763, 6.952, 7.804], [-11.139, 11.067, 7.804], [-1.635, 2.836, 7.804], [-4.011, 6.952, 7.804], [-6.387, 2.836, 7.804], [-6.394, 5.396, 7.804], [-8.77, 9.512, 7.804], [-11.146, 5.396, 7.804], [-1.641, 5.396, 7.804], [-4.017, 9.512, 7.804], [-7.128, 6.859, 8.661], [-9.504, 10.974, 8.661], [0.0, 2.744, 8.661], [-2.376, 6.859, 8.661], [-4.752, 2.744, 8.661], [-7.127, 4.117, 9.132], [-9.506, 8.231, 9.129], [0.001, 0.001, 9.131], [-2.378, 4.116, 9.13], [-4.753, 8.232, 9.132], [-5.65, 6.851, 9.988], [-8.033, 10.978, 9.992], [-10.408, 6.853, 9.986], [-0.899, 6.858, 9.991], [-3.284, 2.746, 9.995], [-7.861, 8.137, 9.976], [-10.244, 4.026, 10.01], [-0.733, 4.021, 9.975], [-3.113, 8.139, 9.998], [-5.489, 4.024, 9.999], [-7.867, 5.581, 9.991], [-10.246, 9.706, 9.988], [-0.736, 1.466, 9.993], [-3.12, 5.584, 9.993], [-5.49, 9.705, 9.991], [-4.754, 5.49, 10.971], [-7.131, 9.598, 10.962], [-9.5, 5.501, 10.967], [-0.004, 5.478, 10.964], [-2.375, 1.378, 10.969], [-7.128, 6.869, 11.234], [-9.5, 10.968, 11.244], [-0.007, 2.754, 11.238], [-2.37, 6.86, 11.242], [-4.76, 2.743, 11.248], [-6.269, 5.552, 12.146], [-8.629, 9.654, 12.125], [-11.011, 5.565, 12.165], [-1.511, 5.535, 12.118], [-3.878, 1.438, 12.158], [-4.071, 4.154, 12.169], [-6.408, 8.275, 12.107], [-8.809, 4.154, 12.16], [-11.173, 8.274, 12.117], [-1.662, 8.271, 12.136], [-3.936, 6.76, 12.157], [-6.341, 2.655, 12.143], [-8.697, 6.767, 12.122], [-11.071, 10.876, 12.163], [-1.586, 2.658, 12.114], [-7.132, 4.125, 12.558], [-9.506, 8.229, 12.525], [0.009, 8.238, 12.528], [-2.387, 4.118, 12.53], [-4.749, 8.23, 12.542], [-15.093, 14.442, 14.642], [-13.114, 12.421, 14.848], [-11.112, 10.342, 14.657], [-20.988, 16.539, 14.661], [-19.02, 14.421, 14.635], [-17.063, 12.422, 15.048], [-15.11, 10.4, 14.678], [-13.113, 16.546, 14.883], [-11.098, 14.496, 14.667], [-21.018, 12.424, 15.041], [-19.023, 18.642, 14.688], [-17.037, 16.545, 14.656], [-15.097, 16.539, 16.773], [-13.095, 14.481, 16.814], [-11.1, 12.426, 16.748], [-21.012, 18.54, 16.826], [-19.026, 16.535, 16.696], [-17.058, 14.543, 16.824], [-15.054, 12.434, 16.874], [-13.098, 10.378, 16.82], [-11.141, 8.316, 16.868], [-21.012, 14.548, 16.816], [-19.041, 12.436, 16.917], [-17.06, 10.314, 16.839], [-15.077, 14.492, 18.898], [-13.097, 12.434, 18.898], [-11.117, 10.376, 18.898], [-21.017, 16.55, 18.898], [-19.037, 14.492, 18.898], [-17.057, 12.434, 18.898], [-15.077, 10.376, 18.898], [-13.097, 16.55, 18.898], [-11.117, 14.492, 18.898], [-21.017, 12.434, 18.898], [-19.037, 18.607, 18.898], [-17.057, 16.55, 18.898], [-15.077, 16.55, 20.936], [-13.097, 14.492, 20.936], [-11.117, 12.434, 20.936], [-21.017, 18.608, 20.936], [-19.037, 16.55, 20.936], [-17.057, 14.492, 20.936], [-15.077, 12.434, 20.936], [-13.097, 10.377, 20.936], [-11.117, 8.319, 20.936], [-21.017, 14.492, 20.936], [-19.037, 12.434, 20.936], [-17.057, 10.377, 20.936]]}, "notes_on_the_results": {"warnings": ["The ceramic's highest atom, from which the height is taken, is one Al that stands 0.28 Å higher than the top of the bare face. It needn't have risen alone."]}, "run_times": ["search of a film's placings with PET-MAD (148 atoms): 81 s on 16 vCPUs (AMD EPYC).", "r²SCAN+rVV10 relaxation of a slab, 5 runs (48 to 148 atoms): 97 to 293 s each on 16 vCPUs (AMD EPYC, Intel Xeon).", "r²SCAN+rVV10 levels of a slab (148 atoms): 112 s on 16 vCPUs (AMD EPYC)."]}